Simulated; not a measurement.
{"material": "amorphous As₂₉S₇₁", "family": "infrared chalcogenide glasses", "design": {"base": "S", "second": "As", "second_percent": 29, "third": null, "third_percent": 0, "fourth": null, "fourth_percent": 0}, "nominal_atomic_percent": {"As": 29.0, "S": 71.0}, "method": "A learned potential (a NEP) cooled 6 melts of about 100 atoms (starting temperature 1200 K) at 0.7 K/ps, under 0.3 GPa, and another, PET-MAD, annealed them. r²SCAN+rVV10 then relaxed each glass's atoms and volume at 0 K. The melts were cooled under a load, which was chosen to bring six trial glasses near their measured densities. So fast a quench leaves more disorder than a real glass has, and the composition may really crystallise or unmix. The cells were relaxed in r²SCAN+rVV10 at one k-point, without spin, first by VASP and then more tightly by our DFT code, which moved a cell's atoms by up to 2.21 Å. The density, the neighbours, the spectrum and HSE06's levels are our DFT code's, of the cells as it left them. The moduli, the formation energy and any dielectric constant are VASP's, of the cells as VASP had left them. A cell counts as relaxed if no force is over 0.15 eV/Å. A learned potential proposes how the ions follow a strain or a field, and directions in which it slides are pinned. That can leave one cell's modulus a fifth too high. The moduli are Voigt's averages, an upper bound. Neighbours are counted within 0.4 Å of the sum of their covalent radii but not across four-membered rings, and their means are over the atoms. The mean bond length averages each kind of bond's median. The formation energy is from the elements' crystals and molecules, whose runs had their own cutoff and k-meshes, with no correction. The electrons' responses are plain r²SCAN's. The spectrum is our DFT code's, of independent electrons on a 2×2×2 mesh, with the empty bands raised by HSE06's shift. Tauc's line is fitted where α is 100,000 to 400,000 per cm. The index is at 1550 nm, from that spectrum alone. The index leaves out the defects' absorption, below the Tauc gap or under 0.25 eV in r²SCAN. From that cut up to the foot of the range of Tauc's fit, or to 0.2 eV above the cut if that is higher, ε₂ is capped by a curve of Tauc's form, (1 − cut/E)², which is scaled to meet the spectrum there, so that ε₂ falls to zero with no step. That shape is a choice. The index's standard error holds the cut and the cap still. A nearly gapless cell's index can be a fifth from the others'. The gap between a cell's HSE06 levels is left out where its gap at Γ in r²SCAN+rVV10 is under 0.25 eV, as such a cell may have a lower state with spin.", "check_against_measurements": {"summary": "Against measurements on chalcogenide films and glasses, this method's mean error, and its root-mean-square error in a change, were: density 3% low and 4% (32 cases, and 1 with no value); Young's modulus 14% low and 20% (32 cases); index 7% high and 11% (18 cases); dielectric constant κ 4% high and 24% (8 cases, and 2 with no value); Tauc gap 22% low and 29% (27 cases). Over amorphous materials of all sorts, they were 1% high and 2% for 50 bond lengths, and 1% high and 13% for 53 coordination numbers. Between like materials the Tauc gap did no better than predicting no change. There were too few cases to judge dielectric constant κ. No formation energy or thermal conductivity was compared. The check didn't have the cap on the spectrum, or our DFT code's relaxation, spectra and levels, so the errors with those are untested.", "properties": {"density": {"bar": "met", "least_change_taken_as_resolved": "10%"}, "Young's modulus": {"bar": "missed, with an error in a change of 20%, against a bar of 13% and 44% for predicting no change", "least_change_taken_as_resolved": "22%"}, "refractive index": {"bar": "missed, with an error in a change of 11%, against a bar of 3.5% and 22% for predicting no change", "least_change_taken_as_resolved": "13%"}, "mean bond length": {"bar": "missed, with an error in a change of 2.7% among films, against a bar of 2% and 22% for predicting no change", "least_change_taken_as_resolved": "4%"}, "mean coordination number": {"bar": "missed, with an error in a change of 13% (15% among films), against a bar of 10% and 69% for predicting no change", "least_change_taken_as_resolved": "17%"}}, "failed": {"Tauc gap, between like materials": "an error in a change of 29%, against a bar of 9% and 24% for predicting no change"}}, "density_g_per_cm3": {"mean": 2.754, "standard_error": 0.012, "cells": 6}, "youngs_modulus_gpa": null, "refractive_index": {"mean": 2.328, "standard_error": 0.003, "cells": 6}, "static_dielectric_constant": {"mean": 7.447, "standard_error": 0.492, "cells": 2}, "tauc_gap_ev": {"mean": 2.169, "standard_error": 0.025, "cells": 6}, "mean_coordination": {"mean": 2.28, "standard_error": 0.004, "cells": 6}, "mean_bond_length_angstrom": {"mean": 2.232, "standard_error": 0.001, "cells": 6}, "formation_energy_ev_per_atom": {"mean": -0.016, "standard_error": 0.002, "cells": 6}, "reuss_lower_bound_on_youngs_modulus_gpa": null, "neighbours": {"As": {"S": {"number": 3.011, "median_distance_angstrom": 2.286}}, "S": {"As": {"number": 1.23, "median_distance_angstrom": 2.286}, "S": {"number": 0.751, "median_distance_angstrom": 2.054}}}, "spectrum": {"note": "Near and below the gap it includes the defect states that so fast a quench leaves. There one cell's transition can dominate, and so coarse a mesh can exaggerate it.", "photon_energy_ev": [1.2, 1.7, 2.2, 2.7, 3.2, 3.7, 4.2, 4.7, 5.2], "epsilon_2": [0.292, 0.318, 0.175, 0.957, 2.925, 4.789, 6.093, 6.616, 6.933]}, "each_cells_hse06_gap_between_levels_at_gamma_ev": [2.272, null, 1.109, 2.352, 1.578, null], "hse06_shift_of_the_spectrum_ev": 0.605, "each_cells_refractive_index": [2.315, 2.32, 2.332, 2.33, 2.331, 2.337], "notes_on_the_results": {"why_null": "Values of youngs_modulus_gpa and reuss_lower_bound_on_youngs_modulus_gpa that aren't known to be sound are left out.", "remarks": ["Cell 2 gave no response to a field. As VASP had left it, its gap in r²SCAN is under 0.25 eV, which is too narrow for a finite field.", "Cell 3 gave no ions' response. The learned potential, which proposes the ions' moves, kept sliding into other minima.", "Cell 3 gave no elastic constants. The learned potential, which proposes the ions' moves, kept sliding into other minima.", "HSE06's highest filled and lowest empty levels at Γ may be a defect's.", "HSE06's shift is how much further apart it puts the six levels on each side of the gap, on average, than r²SCAN does.", "Tauc's line is fitted to the cells' mean r²SCAN spectrum of independent electrons, raised by HSE06's shift, where α is 100,000 to 400,000 cm⁻¹.", "The cells that have a spectrum have a mean density of 2.754 g/cm³.", "The index depends on the place and the shape of its cut. With a linear ramp from 0.2 eV below the cut to 0.2 eV above it, in place of the cap, it would be 2.330."]}, "run_times": ["melt and quench on a learned NEP in LAMMPS, and an anneal on PET-MAD-S 1.6, 6 runs (97 to 103 atoms): 1,153 to 1,318 s each on 4 vCPUs (AMD EPYC).", "r²SCAN+rVV10 relaxation in our DFT code, 6 runs (97 to 103 atoms): 82 to 400 s each on 8 vCPUs (AMD EPYC).", "r²SCAN optical spectrum and HSE06 levels in our DFT code, 6 runs (97 to 103 atoms): 65 to 142 s each on 16 vCPUs (AMD EPYC)."]}